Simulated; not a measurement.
{"formula": "C14H14CuN4O8", "space_group": "P-1", "property": "orbital make-up of the electronic states", "method": {"name": "r²SCAN+rVV10, with Löwdin's projections of the states", "program": "our DFT code", "known_error": "In our tests on 61 crystals, our DFT code and VASP agreed within 0.05 eV on a centre and 1 point on a share nine times in ten, but another choice of orbitals often changes a share by 10 to 60% of itself, and typically moves a centre by 0.1 eV, or by 0.3 for an early metal's d and 0.7 for a metal's p."}, "notes": ["Our DFT code projects the states on free atoms' orbitals, made orthogonal by Löwdin's method, and our own script averages over energy, so counts and shares are approximate.", "A shell's centre is the mean energy of the middle 80% of its filled states, over all its element's atoms, and its marks are the means around their 10% and 90% points. Its count includes its share of the bonds, so a formally empty shell has one too.", "Energies are from the valence-band top, and states are counted down to −12 eV. A shell may have gaps between its marks, so its centre is a mean and needn't be a level. Weight in a distant band can pull a mark far out, and the centre too.", "The shares of the highest filled and the lowest empty state are means over any states that are degenerate with them. Those within 0.3 eV can differ, since a flatter band nearby can outweigh that state.", "The rest of the states lies in shells that aren't named, such as most elements' outer s, or in no orbital, as between the atoms. Most metals' empty p shells aren't projected on, so their neighbours' counts and shares take in part of that weight.", "The remaining notes are on the crystal's structure and ground state.", "r²SCAN binds monovalent Cu in oxides too weakly against divalent Cu and the metal, by about 0.1 eV for each Cu atom in our test against measurement. So it makes Cu₂O unstable against CuO and Cu, though the real one is stable.", "Without a U, the gap in r²SCAN+rVV10 of a compound with moments on an open d shell can be several times too narrow.", "r²SCAN+rVV10 can choose the wrong magnetic order, or give one to a crystal that really has none."], "caution": "Some of these results are doubtful; see the notes after them.", "values": {"filled_shells": {"Cu 3d": {"electrons_per_atom": 9.3, "centre_eV": -2.17, "lower_mark_eV": -4.5, "upper_mark_eV": -1.0}, "C 2p": {"electrons_per_atom": 2.5, "centre_eV": -6.14, "lower_mark_eV": -10.1, "upper_mark_eV": -1.8}, "O 2p": {"electrons_per_atom": 4.7, "centre_eV": -3.73, "lower_mark_eV": -7.7, "upper_mark_eV": -1.1}, "N 2p": {"electrons_per_atom": 3.0, "centre_eV": -6.77, "lower_mark_eV": -11.2, "upper_mark_eV": -2.6}, "H 1s": {"electrons_per_atom": 0.6, "centre_eV": -6.74, "lower_mark_eV": -10.2, "upper_mark_eV": -4.1}}, "shares_within_0.3_eV_of_the_valence_band_top_percent": {"O 2p": 55, "Cu 3d": 32, "C 2p": 8, "N 2p": 1, "H 1s": 1, "the rest": 4}, "shares_within_0.3_eV_of_the_conduction_band_bottom_percent": {"Cu 3d": 60, "O 2p": 30, "C 2p": 4, "the rest": 5}, "shares_of_the_highest_filled_state_percent": {"O 2p": 55, "Cu 3d": 30, "C 2p": 9, "N 2p": 1, "H 1s": 1, "the rest": 4}, "shares_of_the_lowest_empty_state_percent": {"Cu 3d": 60, "O 2p": 30, "C 2p": 4, "the rest": 5}, "other_spins_edge_below_the_valence_band_top_eV": 0.77, "other_spins_edge_above_the_conduction_band_bottom_eV": 1.78, "top_and_bottom_have_opposite_spins": true}, "structure": {"cell": {"a": 7.119, "b": 7.544, "c": 8.437, "alpha": 111.13, "beta": 95.04, "gamma": 116.99}, "sites": [["Cu", "1a", 0, 0, 0], ["C", "2i", 0.1849, 0.8197, 0.7666], ["C", "2i", 0.2164, 0.4227, 0.0155], ["C", "2i", 0.3048, 0.7124, 0.4204], ["C", "2i", 0.3371, 0.7294, 0.7257], ["C", "2i", 0.3635, 0.6757, 0.1307], ["C", "2i", 0.3641, 0.2278, 0.5948], ["C", "2i", 0.379, 0.2211, 0.4337], ["O", "2i", 0.0568, 0.8036, 0.6467], ["O", "2i", 0.0992, 0.3519, 0.8645], ["O", "2i", 0.2035, 0.9032, 0.9333], ["O", "2i", 0.2333, 0.3069, 0.089], ["N", "2i", 0.4143, 0.7421, 0.5734], ["N", "2i", 0.4381, 0.7326, 0.3175], ["H", "2i", 0.1402, 0.6817, 0.3858], ["H", "2i", 0.2316, 0.2056, 0.6537], ["H", "2i", 0.2697, 0.752, 0.1141], ["H", "2i", 0.2466, 0.5554, 0.7018], ["H", "2i", 0.2617, 0.1972, 0.3269], ["H", "2i", 0.4834, 0.8209, 0.8402], ["H", "2i", 0.5082, 0.74, 0.0854]], "relaxed_in": "r²SCAN+rVV10", "starting_structure": "a measured one from the Crystallography Open Database"}, "ground_state": {"method": "r²SCAN+rVV10", "program": "our DFT code", "energy_above_hull_meV_per_atom": 216, "magnetic_order": "ferromagnetic", "kind_of_order_is_decided_in_this_method": false}, "notes_on_the_results": {"notes": ["What a shell has below the lowest energy that is counted, as in the 2s bands of N, O and F, is left out, so its count can be short. That limit may run through a band here, so the marks and centres of C 2p, N 2p and H 1s may depend on it.", "The remaining notes are on the crystal's structure and ground state.", "The magnetic order is undecided, since the lowest states are too close to rank with confidence. The spins lie 7.1 Å or more apart and hardly couple, so they would be paramagnetic at all but the lowest temperatures.", "The gap depends on the order: in r²SCAN+rVV10 and on the same k-points, another state, with opposed spins and no net moment, has a gap that is 0.07 eV wider."]}, "run_times": {"this_property": ["Our DFT code, r²SCAN+rVV10 single point with density of states (41 atoms, 80 k-points, 720-point k-mesh for the density of states, spin-polarised): 3.7 min on 16 vCPUs (AMD EPYC)."]}}